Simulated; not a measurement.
{"formula": "Y2Se3", "space_group": "Fddd", "property": "point defect", "of": {"defect": "F on Se's site", "site": ["Se", "32h", 0.1178, 0.3729, 0.2063]}, "method": {"name": "HSE06 supercell at one k-point, with the atoms held where r²SCAN+rVV10 left them after a search in PBEsol, and corrected for its size", "program": "VASP 6.6.1, with our DFT code for the band gap and the permittivities, and pydefect 0.10.1 for the correction"}, "notes": ["Charges from +1 to −1 were calculated, in a supercell of 60 atoms whose images lie 11.5 Å apart. There, at one mean-value k-point, away from Γ, VASP relaxed twelve defect structures with PBEsol, and then, with r²SCAN+rVV10, the best at each charge that the defect held. A relaxation stops, often at its first step in the second functional, once it is predicted to gain under 4 meV more in the first or 8 meV in the second, and that gain is counted. One that runs out of steps may have up to 50 meV left. The size correction (after Kumagai and Oba) uses a static permittivity of 14.3 to 15.1 by axis. Of two sites it is on the one that is lowest at a charge of +1, by 0.02 eV in PBEsol. Its other charges were started only there, and on another site its levels may differ.", "Only the nearest neighbours are listed, so longer bonds may be left out.", "A shallow level's depth isn't the hybrid's own, since the model takes its mass and permittivity from the study in r²SCAN.", "The remaining notes are on the crystal's structure and ground state.", "The gap in r²SCAN+rVV10 is typically 20 to 30% too narrow, by our tests."], "caution": "Some of these results are doubtful; see the notes after them.", "structure": {"origin_choice": 2, "cell": {"a": 8.176, "b": 11.46, "c": 24.404}, "sites": [["Y", "16g", 0.125, 0.125, 0.0409], ["Y", "16g", 0.125, 0.125, 0.3779], ["Se", "16e", 0.368, 0.125, 0.125], ["Se", "32h", 0.1178, 0.3729, 0.2063]], "relaxed_in": "r²SCAN+rVV10", "starting_structure": "a calculated one from the Materials Project"}, "values": {"host_band_gap_eV": 2.07, "stable_charges": [1, 0], "transition_levels": [{"charges": "+1/0", "above_valence_band_eV": 2.05, "below_conduction_band_eV": 0.03, "kind": "shallow donor"}]}, "ground_state": {"method": "r²SCAN+rVV10", "program": "our DFT code", "energy_above_hull_meV_per_atom": 0, "magnetic_order": "none"}, "notes_on_the_results": {"notes": ["VASP then ran HSE06 on two of the defect's structures and on the perfect cell, with the atoms held. Those are the states that were stable in r²SCAN or might become so, and the hybrid hasn't tested any other charge. The valence-band top is the perfect cell's highest level, moved by r²SCAN's step from its k-point to the true top, and the gap of 2.1 eV is HSE06's by our DFT code.", "As the Fermi level rises through the gap, the defect's charge goes from +1 to 0. (+1/0) is shallow: no deeper state of its electron was found, and a hydrogen-like model with a calculated band mass of 0.46 free-electron masses binds it by roughly 0.028 eV. No negative state was found to be stable in the gap.", "Counting from the valence-band top, the study from r²SCAN+rVV10's energies, in the same gap, has (+1/0) shallow, about 0.028 eV from the conduction-band bottom by a hydrogen-like model.", "At a charge of +1, it has 3 Y at 2.39 to 2.46 Å, where Se had 4 Y at 2.85 Å (of which 1 Y is now 3.79 Å away), and lies 0.8 Å off the site.", "In HSE06 some of the charge is in a band at a charge of 0, so that state is left out.", "At a charge of −1 the extra electrons spread widely from each of the search's usual starting structures that settled in PBEsol, whose conduction band lies too low. So four distorted starting structures were relaxed again at a k-point where that band lies 0.25 eV higher. None gave a settled structure with those electrons localised in the gap. A DX centre isn't ruled out.", "These further numbers aren't settled. A state at a charge of 0 isn't counted, since some of the charge is in a band. If it is counted, then by HSE06's own states, at +1 and 0, (+1/0) lies 0.20 eV inside the conduction band. The energy of so spread an electron depends on the cell. At its one k-point, the perfect crystal's lowest empty level lies 0.36 eV above the conduction-band bottom, and the electron gains up to 0.08 eV by exchange with itself."], "on_the_method": {"known_error": "Twenty donors' levels were 0.13 eV from measured ones on average, but the eight deeper than 0.1 eV were 0.3 off and the worst 1.2."}}, "run_times": {"this_property": ["Our DFT code, r²SCAN single point (20 atoms, 25 k-points): 19 s on 4 vCPUs (AMD EPYC).", "Our DFT code, r²SCAN single point (20 atoms, 96 k-points): 13 s on 16 vCPUs (AMD EPYC).", "Our DFT code, r²SCAN single point with band energies (20 atoms, 25 k-points, bands at 33 k-points): 14 s on 16 vCPUs (AMD EPYC).", "Our DFT code, r²SCAN single point with band energies (20 atoms, 25 k-points, bands at 8 k-points): 22 s on 4 vCPUs (AMD EPYC).", "Our DFT code, HSE06 single point with band energies (20 atoms, 25 k-points, bands at 1 k-point): 2.8 min on 32 vCPUs (AMD EPYC).", "Our DFT code, r²SCAN single point with band energies (20 atoms, 32 k-points, bands at 4 k-points): 20 s on 4 vCPUs (AMD EPYC).", "Our DFT code, r²SCAN DFPT Γ-point phonons, permittivity and Born charges with their ground state (20 atoms, 32 k-points, further k-points of its own for the field's response): 2.4 min on 16 vCPUs (AMD EPYC).", "pydefect, finite-size charge corrections, 11 runs: 2 to 3 s each on 4 vCPUs (AMD EPYC), summing to 24 s.", "Its runs, timed or not, include those on the perfect crystal, and the semilocal search for the defect's structures."]}}